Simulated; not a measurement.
{"material": "amorphous SiO₂/largely crystalline HfO₂ with an oxide layer of 50% Hg and 50% Lu", "family": "dipole layers between amorphous silica and largely crystalline hafnia", "design": {"dopant": "Lu", "codopant": "Hg", "share": 50}, "added_cations_1e14_per_cm2": {"Hg": 3.63, "Lu": 3.63}, "method": "Learned potentials made this structure. NEP89 quenched the two films, and PET-MAD relaxed them, and then, with every mass set to 25 u, melted the middle of the stack at 5000 K, held it at 3200 K for 4.5 ps, cooled it to 1400 K in 9 ps and then to 100 K, and relaxed it. r²SCAN at 500 eV (PAW, Γ point, dipole correction) then relaxed it for up to 12 steps, towards 0.12 eV/Å. Atoms tagged 0 stayed where the potentials put them, and those tagged 2 moved as one body. The undoped stacks' and crystalline oxides' values were calculated beforehand in the DFT code, with the same PAW files. A threshold shift is the vacuum step of a blank, which is the same stack with a layer of HfO₂, less this stack's.", "check_against_measurements": "This method missed its check: for six elements, differences between mean shifts were 0.32 V off, where 0.25 was allowed and predicting no change gives 0.44. That supports a large change's direction, and not its size. The other quantities are unchecked. No measured shift was compared for Hg. No measured shift was compared for Lu.", "limits": "There is no silicon channel, gate metal or fixed charge, and the layer was put at the interface by hand. The potentials have no explicit long-range electrostatics. PET-MAD's energies favour large dipoles more than r²SCAN's do, so it probably exaggerates differences between layers. The slab's free faces can set its gap. The melt's height is fixed by an assumed volume for each oxide, which the added thickness mostly repeats.", "note": "This is one small glass. Its step scatters from glass to glass by 0.6 to 1.2 V, depending on the layer, so only the mean of many is a prediction. A state's shares are as the DFT code divides it among the atoms, and another division would give other shares.", "zero_of_the_shifts": "The blank only adds HfO₂ to HfO₂, which should shift nothing, yet its vacuum step lies 0.26 ± 0.05 V from that of the stack with no layer, for an unknown cause. So the zero of these shifts is unsure by about that much, and those from the blank were mostly more negative than the measured ones.", "r2SCAN": {"vacuum_step_hafnia_less_silica_eV": -0.118, "slab_gap_eV": 1.453, "highest_filled_state_shares": {"Si": 0.0, "O": 0.96, "Hf": 0.04, "Hg": 0.0, "Lu": 0.0}, "lowest_empty_state_shares": {"Si": 0.04, "O": 0.47, "Hf": 0.01, "Hg": 0.48, "Lu": 0.0}, "threshold_shift_V": -0.843, "largest_force_left_eV_per_angstrom": 0.07, "dopants": {"Hg": {"effective_coordination_number": 2.49, "oxygen_bond_angstrom": 2.103, "share_of_its_oxygens_on_Si": 0.7, "share_of_its_oxygens_on_Hf": 0.3}, "Lu": {"effective_coordination_number": 5.44, "oxygen_bond_angstrom": 2.219, "share_of_its_oxygens_on_Si": 0.3, "share_of_its_oxygens_on_Hf": 0.8}}, "Si_O_Si_bridges": 42, "oxygens_on_one_Si": 12, "O_O_bonds": 0}, "structure_from_the_learned_potentials": {"cell_angstrom": [10.5, 10.5, 29.0], "elements": "Si O Si O O Si Si O Si O O O O Si O Si O O O O Si O Si O O Si Si Si O O O O Si O O Si O O O Si O O O Si O Si O O O O O O O Si Si O O O O O O O Si Si Si O Si O O Si O O Hf Hf Hf Hf Hf O O O Hf Hf O Hf Hf O O O O O O Hf O O O O O O Hf Hf O Hf O O O O O O Hf O O O Hf O Hf O Hf Hf O O O O O Hf O Hf O O O O O Hf Hf O Hf Hf O O O O O O O O O O O O Hg O O O Lu Lu Hg O Hg Lu Lu Hg O O", "tags": "111100101001000000000101111000010101001010100010101100110001111111110011222122222111221121121212111112121112121222121121221212121221122121112122111111111111111111", "positions_angstrom": [[7.161, 4.775, 9.108], [5.812, 2.087, 11.918], [0.909, 3.342, 12.532], [0.25, 9.784, 18.15], [0.617, 8.298, 5.756], [5.634, 7.336, 8.436], [5.849, 3.697, 11.676], [6.863, 6.361, 8.886], [9.146, 9.997, 11.24], [8.092, 10.269, 7.832], [0.619, 5.64, 5.891], [4.865, 7.804, 9.824], [3.835, 1.949, 5.265], [0.667, 4.243, 6.722], [4.625, 6.351, 7.61], [8.202, 0.136, 6.238], [4.425, 3.103, 7.507], [7.179, 9.641, 5.426], [0.771, 4.534, 8.32], [8.822, 2.155, 8.466], [4.677, 1.736, 8.345], [6.018, 4.131, 10.096], [8.435, 2.931, 7.099], [2.323, 8.768, 9.825], [7.168, 4.218, 12.512], [4.161, 4.314, 13.981], [2.702, 1.411, 10.762], [1.352, 7.004, 6.352], [7.817, 1.752, 6.115], [5.42, 7.312, 5.264], [9.778, 3.491, 6.399], [10.257, 9.356, 10.241], [3.579, 0.453, 5.908], [8.543, 5.09, 14.788], [2.006, 3.444, 6.289], [3.273, 7.602, 10.424], [9.753, 10.49, 5.757], [1.272, 7.04, 7.985], [3.533, 7.655, 12.013], [5.799, 8.831, 5.83], [3.238, 0.287, 11.769], [2.869, 7.014, 5.803], [10.106, 3.566, 11.556], [7.788, 0.97, 8.88], [6.238, 1.427, 8.669], [0.658, 9.84, 6.253], [8.505, 4.765, 9.965], [2.009, 0.063, 5.699], [0.208, 6.0, 10.386], [0.725, 9.852, 7.862], [8.156, 0.508, 10.386], [1.16, 4.788, 13.161], [3.978, 0.544, 7.486], [3.627, 3.347, 6.111], [9.606, 5.035, 11.091], [1.514, 0.791, 9.838], [5.976, 8.555, 7.423], [4.214, 4.76, 5.512], [7.401, 4.099, 7.622], [3.101, 3.107, 14.386], [8.232, 8.927, 11.997], [3.868, 1.934, 9.74], [7.714, 5.466, 13.408], [1.25, 5.892, 9.146], [10.101, 0.875, 13.927], [4.534, 4.348, 12.377], [1.101, 9.788, 9.434], [9.063, 5.887, 12.429], [4.566, 9.791, 5.348], [4.319, 6.324, 6.008], [0.468, 2.315, 13.808], [2.696, 6.161, 9.889], [6.844, 4.437, 22.204], [9.431, 2.684, 23.303], [4.181, 9.686, 23.295], [0.319, 2.681, 19.309], [9.433, 9.683, 23.3], [8.284, 0.937, 23.728], [5.435, 6.184, 21.72], [2.713, 6.186, 21.915], [1.597, 4.437, 22.207], [3.296, 3.926, 18.876], [1.532, 4.295, 20.072], [8.075, 6.294, 19.505], [9.43, 6.182, 23.302], [5.475, 4.439, 23.679], [9.805, 4.921, 18.869], [2.413, 9.765, 16.968], [0.224, 7.938, 23.669], [9.516, 7.906, 15.476], [6.541, 0.853, 20.125], [1.597, 7.937, 22.199], [7.893, 6.062, 17.556], [8.283, 4.437, 23.731], [6.078, 9.02, 17.313], [0.224, 4.432, 23.676], [6.641, 6.655, 13.499], [0.436, 0.04, 15.027], [0.847, 6.38, 19.345], [3.487, 7.779, 14.043], [6.755, 7.765, 20.075], [6.846, 7.931, 22.2], [4.199, 9.902, 18.771], [2.71, 2.688, 21.919], [4.895, 1.205, 16.24], [5.514, 3.978, 14.828], [8.004, 9.694, 18.725], [0.186, 2.679, 21.721], [5.393, 3.047, 16.604], [7.965, 6.182, 21.909], [0.97, 7.225, 17.49], [5.432, 2.694, 21.719], [6.848, 0.936, 22.201], [2.71, 9.687, 21.907], [2.223, 9.806, 19.048], [5.473, 0.938, 23.668], [0.592, 8.923, 16.279], [4.382, 9.704, 16.494], [8.284, 7.929, 23.728], [7.24, 4.562, 20.106], [7.96, 2.688, 21.914], [3.034, 7.94, 23.726], [4.24, 9.606, 14.429], [4.181, 2.688, 23.305], [1.755, 8.126, 20.035], [1.595, 0.936, 22.201], [7.378, 3.252, 17.158], [3.034, 0.935, 23.726], [9.632, 7.609, 19.686], [0.183, 9.688, 21.715], [5.475, 7.937, 23.672], [9.583, 9.903, 19.734], [8.998, 4.502, 16.857], [3.033, 4.44, 23.736], [4.182, 6.187, 23.305], [6.118, 9.559, 19.407], [5.433, 9.682, 21.712], [3.544, 5.748, 14.402], [3.501, 4.102, 16.819], [2.04, 2.544, 18.154], [0.19, 6.182, 21.722], [10.156, 2.852, 17.328], [0.224, 0.931, 23.675], [7.957, 9.684, 21.918], [2.841, 5.852, 18.641], [9.236, 1.473, 19.64], [5.128, 3.152, 18.657], [4.009, 7.697, 16.056], [6.453, 7.878, 11.659], [0.587, 4.922, 15.968], [1.387, 0.859, 20.024], [1.608, 7.695, 14.765], [0.026, 6.156, 14.276], [7.238, 2.639, 19.329], [3.779, 1.185, 13.594], [9.982, 0.318, 12.398], [7.758, 8.352, 16.384], [2.644, 6.166, 16.549], [1.499, 2.982, 16.043], [7.223, 1.553, 13.223], [8.616, 1.114, 14.542], [2.066, 2.678, 11.608]]}, "structure_after_r2SCAN": {"cell_angstrom": [10.5, 10.5, 29.0], "elements": "Si O Si O O Si Si O Si O O O O Si O Si O O O O Si O Si O O Si Si Si O O O O Si O O Si O O O Si O O O Si O Si O O O O O O O Si Si O O O O O O O Si Si Si O Si O O Si O O Hf Hf Hf Hf Hf O O O Hf Hf O Hf Hf O O O O O O Hf O O O O O O Hf Hf O Hf O O O O O O Hf O O O Hf O Hf O Hf Hf O O O O O Hf O Hf O O O O O Hf Hf O Hf Hf O O O O O O O O O O O O Hg O O O Lu Lu Hg O Hg Lu Lu Hg O O", "tags": "111100101001000000000101111000010101001010100010101100110001111111110011222122222111221121121212111112121112121222121121221212121221122121112122111111111111111111", "positions_angstrom": [[7.198, 4.788, 9.08], [5.901, 2.06, 11.883], [0.959, 3.403, 12.403], [0.436, 9.805, 17.895], [0.617, 8.298, 5.756], [5.634, 7.336, 8.436], [5.937, 3.66, 11.59], [6.863, 6.361, 8.886], [9.184, 10.035, 11.229], [8.092, 10.269, 7.832], [0.619, 5.64, 5.891], [4.873, 7.868, 9.767], [3.835, 1.949, 5.265], [0.667, 4.243, 6.722], [4.625, 6.351, 7.61], [8.202, 0.136, 6.238], [4.425, 3.103, 7.507], [7.179, 9.641, 5.426], [0.771, 4.534, 8.32], [8.822, 2.155, 8.466], [4.677, 1.736, 8.345], [6.091, 4.059, 10.013], [8.435, 2.931, 7.099], [2.318, 8.746, 9.787], [7.268, 4.217, 12.377], [4.249, 4.296, 13.798], [2.704, 1.392, 10.728], [1.352, 7.004, 6.352], [7.817, 1.752, 6.115], [5.42, 7.312, 5.264], [9.778, 3.491, 6.399], [10.264, 9.337, 10.238], [3.579, 0.453, 5.908], [8.657, 5.109, 14.612], [2.006, 3.444, 6.289], [3.307, 7.594, 10.337], [9.753, 10.49, 5.757], [1.272, 7.04, 7.985], [3.62, 7.623, 11.902], [5.799, 8.831, 5.83], [3.207, 0.26, 11.735], [2.869, 7.014, 5.803], [10.131, 3.6, 11.456], [7.788, 0.97, 8.88], [6.238, 1.427, 8.669], [0.658, 9.84, 6.253], [8.58, 4.816, 9.858], [2.009, 0.063, 5.699], [0.269, 6.052, 10.356], [0.725, 9.852, 7.862], [8.17, 0.509, 10.374], [1.257, 4.869, 12.941], [3.978, 0.544, 7.486], [3.627, 3.347, 6.111], [9.65, 5.076, 11.007], [1.523, 0.778, 9.797], [5.976, 8.555, 7.423], [4.214, 4.76, 5.512], [7.401, 4.099, 7.622], [3.182, 3.096, 14.159], [8.259, 9.019, 12.051], [3.892, 1.913, 9.74], [7.773, 5.476, 13.28], [1.292, 5.886, 9.123], [10.211, 0.952, 13.834], [4.608, 4.347, 12.199], [1.102, 9.774, 9.426], [9.088, 5.96, 12.298], [4.566, 9.791, 5.348], [4.319, 6.324, 6.008], [0.504, 2.425, 13.697], [2.761, 6.139, 9.811], [7.046, 4.451, 21.884], [9.634, 2.698, 22.982], [4.383, 9.7, 22.975], [0.513, 2.641, 19.065], [9.636, 9.698, 22.98], [8.487, 0.951, 23.408], [5.637, 6.199, 21.399], [2.915, 6.2, 21.595], [1.8, 4.451, 21.886], [3.476, 3.91, 18.613], [1.696, 4.287, 19.77], [8.244, 6.311, 19.208], [9.633, 6.197, 22.982], [5.677, 4.454, 23.359], [9.961, 4.968, 18.608], [2.596, 9.803, 16.691], [0.427, 7.953, 23.348], [9.692, 7.997, 15.189], [6.73, 0.858, 19.809], [1.8, 7.951, 21.879], [8.067, 6.113, 17.26], [8.485, 4.451, 23.41], [6.253, 9.002, 17.041], [0.426, 4.446, 23.356], [6.662, 6.628, 13.396], [0.644, 0.152, 14.866], [1.015, 6.384, 19.091], [3.652, 7.756, 13.902], [6.942, 7.783, 19.768], [7.049, 7.946, 21.88], [4.381, 9.924, 18.475], [2.912, 2.703, 21.599], [5.098, 1.204, 15.922], [5.632, 3.958, 14.59], [8.172, 9.7, 18.4], [0.388, 2.693, 21.4], [5.574, 3.038, 16.371], [8.167, 6.197, 21.588], [1.134, 7.255, 17.235], [5.634, 2.709, 21.399], [7.05, 0.951, 21.881], [2.912, 9.702, 21.587], [2.406, 9.821, 18.775], [5.676, 0.952, 23.347], [0.776, 8.958, 16.051], [4.577, 9.697, 16.257], [8.486, 7.944, 23.408], [7.396, 4.585, 19.786], [8.162, 2.702, 21.594], [3.236, 7.954, 23.406], [4.554, 9.538, 14.178], [4.383, 2.702, 22.985], [1.954, 8.13, 19.734], [1.797, 0.95, 21.881], [7.544, 3.273, 16.897], [3.236, 0.949, 23.406], [9.807, 7.635, 19.412], [0.385, 9.702, 21.395], [5.677, 7.951, 23.352], [9.726, 9.861, 19.454], [9.168, 4.528, 16.634], [3.236, 4.454, 23.416], [4.385, 6.201, 22.984], [6.294, 9.568, 19.12], [5.636, 9.696, 21.392], [3.664, 5.73, 14.239], [3.686, 4.094, 16.58], [2.222, 2.527, 17.887], [0.392, 6.196, 21.402], [10.311, 2.863, 17.102], [0.426, 0.946, 23.354], [8.159, 9.698, 21.598], [3.012, 5.843, 18.403], [9.431, 1.44, 19.374], [5.3, 3.108, 18.398], [4.142, 7.699, 15.896], [6.463, 8.02, 11.709], [0.729, 4.956, 15.736], [1.614, 0.889, 19.736], [1.761, 7.735, 14.539], [0.137, 6.231, 14.089], [7.446, 2.643, 19.057], [3.916, 1.122, 13.526], [10.061, 0.398, 12.309], [7.933, 8.408, 16.092], [2.783, 6.143, 16.334], [1.62, 2.985, 15.826], [7.308, 1.553, 13.212], [8.743, 1.131, 14.499], [2.087, 2.69, 11.502]]}, "run_times": ["melt and quench of 2 cells with the learned potential PET-MAD, 64 runs (162 atoms): 2,402 to 5,779 s each on 4 vCPUs (AMD EPYC, Intel Xeon).", "r²SCAN relaxation, 122 runs (162 atoms): 155 to 1,559 s each on 16 vCPUs (AMD EPYC, Intel Xeon).", "HSE06 single point, 3 runs (162 atoms): 502 to 911 s each on 16 vCPUs (AMD EPYC, Intel Xeon)."]}